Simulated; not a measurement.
{"formula": "Dy(IO3)3", "space_group": "P2_1/c", "property": "relaxed structure and formation energy", "method": {"name": "r²SCAN", "program": "our DFT code", "known_error": "On compounds of trivalent lanthanides with 4f in the core in our tests, it missed measured volumes by 1.5% and five formation enthalpies by 0.1 eV per atom on average. Its competing phases and elements may have used any of our builds. Put on one zero, their energies agreed within 0.13 meV per atom in nine of ten, but about one magnetic run in fifty ended in another state."}, "notes": ["The values with spin–orbit coupling rest on a further run, with no atom moved. All the others leave it out. In our tests on six compounds, our DFT code and VASP differed by 0.01 eV per atom on average in the coupling's effect on the formation energy.", "The hull is built from a list of measured and predicted phases of these elements, in the same method. Most of those were relaxed by a learned potential and then loosely by DFT, which in a few left the potential's cell as it was.", "A label such as I1 counts that element's sites, in the structure's order.", "The relaxed crystal is itself among the listed phases, one from the Materials Project.", "Dy is calculated as trivalent, with its 4f electrons held in the core, so their moment and levels are left out. Its PAW file is pslibrary's, regenerated with an added f projector that was set by agreement with VASP.", "Holding 4f in the core leaves false steps in formation energy from one lanthanide to the next. In our tests against measurement, and relative to La₂O₃, the sesquioxides in plain r²SCAN are bound too weakly by 0.4 eV for each Pr, 0.25 for Nd and 0.1 for Sm, and too strongly by up to 0.1 for Tb to Er and 0.2 for Tm. Gd's and Lu's, with 4f in the valence, are 0.15 and 0.2 too weak on that scale. The steps are smaller in alloys. The energy above the hull mostly cancels these steps. A frozen 4f shell overstates the lanthanides' contraction. In our r²SCAN tests against measured cells, insulators' volumes were typically 2% too large with Pr or Nd and 1 to 2% too small with Dy to Tm, against 0.5% too large with Y, La or Lu.", "The gap in r²SCAN is usually too narrow, but the 4f levels that are left out, above all Pr's and Tb's, can really lie inside a wide gap, and make the real one narrower still.", "Its values with spin–orbit coupling are our DFT code's without it, plus the changes that VASP finds in r²SCAN, since our DFT code can't add it with our PAW files that hold 4f electrons in the core."], "values": {"formation_energy_eV_per_atom": -1.063, "energy_above_hull_meV_per_atom": 0, "band_gap_eV": 3.98, "gap_is_direct": false, "least_direct_gap_eV": 4.04, "density_g_per_cm3": 5.73, "volume_Å3_per_atom": 15.31, "magnetic_order_without_4f_moments": "none", "formation_energy_with_spin_orbit_eV_per_atom": -1.05, "band_gap_with_spin_orbit_eV": 3.93, "least_direct_gap_with_spin_orbit_eV": 3.99, "dimensions_of_bonding": 3, "is_polar": false, "nearest_neighbours_Å": {"I–O": 1.79, "Dy–O": 2.24}, "neighbours": {"Dy": "8 O at 2.24 to 2.52 Å", "I1, I2 and I3": "3 O at 1.79 to 1.83 Å [IO₃ trigonal pyramid]", "O1, O2, O3, O4, O5, O6 and O7": "1 I at 1.80 to 1.83 Å and 1 Dy at 2.26 to 2.52 Å", "O8": "1 I at 1.81 Å", "O9": "1 I at 1.79 Å and 1 Dy at 2.24 Å"}, "lowest_mixture_of_other_formulas": [{"formula": "I2O5", "space_group": "P2_1/c", "share_of_atoms": 0.538, "formation_energy_eV_per_atom": -0.221, "structure_is_from": "the Materials Project"}, {"formula": "DyO(IO3)", "space_group": "Pca2_1", "share_of_atoms": 0.462, "formation_energy_eV_per_atom": -1.897, "structure_is_by_analogy": true}], "energy_above_that_mixture_meV_per_atom": -68}, "measured": ["Measured on Dy(IO3)3 (phase not stated): density 5.86 g/cm³ (calculated X-ray density).", "Measured on Dy(IO3)3 (phase not stated): formation enthalpy -1377 kJ/mol (298.15 K).", "Measured on Dy(IO3)3 (phase not stated): formation enthalpy -329 kcal/mol (298 K)."], "structure": {"cell": {"a": 7.072, "b": 8.544, "c": 13.354, "beta": 99.3}, "sites": [["Dy", "4e", 0.17, 0.2426, 0.1452], ["I", "4e", 0.1641, 0.704, 0.1107], ["I", "4e", 0.2683, 0.025, 0.8894], ["I", "4e", 0.3298, 0.5448, 0.8558], ["O", "4e", 0.0206, 0.5268, 0.3893], ["O", "4e", 0.0313, 0.167, 0.4915], ["O", "4e", 0.1503, 0.6971, 0.8233], ["O", "4e", 0.1489, 0.5236, 0.1807], ["O", "4e", 0.2217, 0.2119, 0.8234], ["O", "4e", 0.3221, 0.0847, 0.0201], ["O", "4e", 0.3369, 0.0307, 0.2296], ["O", "4e", 0.3664, 0.6633, 0.0474], ["O", "4e", 0.4675, 0.1716, 0.6399]], "relaxed_in": "r²SCAN", "before_relaxation": {"source": "a calculated one from the Materials Project", "space_group": "P2_1/c", "cell": {"a": 7.032, "b": 8.435, "c": 13.26, "beta": 99.8}, "sites": [["Dy", "4e", 0.1729, 0.2427, 0.1453], ["I", "4e", 0.1655, 0.7094, 0.1121], ["I", "4e", 0.2709, 0.0194, 0.889], ["I", "4e", 0.3311, 0.5407, 0.8586], ["O", "4e", 0.0186, 0.5257, 0.3874], ["O", "4e", 0.0336, 0.1682, 0.4901], ["O", "4e", 0.1495, 0.6948, 0.8238], ["O", "4e", 0.1532, 0.5263, 0.1831], ["O", "4e", 0.2285, 0.2113, 0.8242], ["O", "4e", 0.323, 0.0766, 0.0219], ["O", "4e", 0.343, 0.0305, 0.2304], ["O", "4e", 0.3664, 0.6649, 0.0469], ["O", "4e", 0.4667, 0.1718, 0.6346]]}}, "notes_on_the_results": {"notes": ["DFT reaches this structure both by itself and after a learned potential has taken the relaxation's first steps. No distortion of lower symmetry was looked for, except any that an order of spins or orbitals brings, so the crystal may be unstable against one.", "Through its 8 O, Dy shares corners with 8 I. Through its 3 O, I1 shares corners with 2 Dy. Through their 3 O, I2 and I3 each share corners with 3 Dy.", "The formation energy is relative to hcp Dy (taken without spin, though weak 5d moments would lower that metal by about 20 meV per atom in r²SCAN with 4f frozen), solid I₂ and O₂ molecules.", "Another structure of this formula, one from the Materials Project in space group P2_1/c too, lies 5 meV per atom below the crystal, which counts as a tie, and has nearly the same volume.", "No moments survive from a start with parallel spins.", "The band gap is indirect, from the zone-boundary point k = (0.5, 0, 0) to a point near k = (0.39, 0.33, −0.28). The least direct gap lies at a point near k = (0.48, 0.02, −0.12). Here k is in the reciprocal axes of the conventional cell.", "In VASP's r²SCAN, the gap with spin–orbit coupling is 3.91 eV, against 3.95 eV without it."]}, "run_times": {"relaxation_and_ground_state": ["The learned potential PET-OMat, first guess at the structure, which DFT may not use (52 atoms): 19 s on 4 vCPUs (AMD EPYC).", "Our DFT code, r²SCAN single point, 3 runs (52 atoms): from 22 s (60 k-points) to 24 s (18 k-points, spin-polarised) on 16 vCPUs (AMD EPYC), summing to 70 s.", "Our DFT code, r²SCAN relaxation, 2 runs (52 atoms): 21 s (12 k-points, 6 steps) and 29 s (18 k-points, 9 steps) on 16 vCPUs (AMD EPYC).", "Our DFT code, r²SCAN single point with band energies, 3 runs (52 atoms, 18 k-points): from 34 s (bands at 49 k-points) to 59 s (bands at 57 k-points) on 16 vCPUs, summing to 2.2 min."]}}